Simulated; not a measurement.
{"material": "amorphous SiO₂/largely crystalline HfO₂ with an oxide layer of 75% Pr and 25% P", "family": "dipole layers between amorphous silica and largely crystalline hafnia", "design": {"dopant": "Pr", "codopant": "P", "share": 25}, "added_cations_1e14_per_cm2": {"P": 1.81, "Pr": 5.44}, "method": "Learned potentials made this structure. NEP89 quenched the two films, and PET-MAD relaxed them, and then, with every mass set to 25 u, melted the middle of the stack at 5000 K, held it at 3200 K for 4.5 ps, cooled it to 1400 K in 9 ps and then to 100 K, and relaxed it. r²SCAN in our DFT code at 500 eV (PAW, Γ point, dipole correction) then relaxed it for up to 12 steps, towards 0.12 eV/Å. Atoms tagged 0 stayed where the potentials put them, and those tagged 2 moved as one body. The undoped stacks' and crystalline oxides' values were calculated beforehand in our DFT code, with the same PAW files. A threshold shift is the vacuum step of a blank, which is the same stack with a layer of HfO₂, less this stack's. The learned potential is poor for open 4f shells, so it melted La in place of Pr, and only the DFT relaxation tells the two apart. There Pr is trivalent, with its 4f electrons held in the core, so their levels are left out of the gap. In trials with P alone, no chain of bonds joined the silica to the hafnia in 3 of 16 cells. The shift of such a cell is that of two separate faces with the oxide between them, and not of a bonded gate stack.", "check_against_measurements": "This method missed its check: for six elements, differences between mean shifts were 0.32 V off, where 0.25 was allowed and predicting no change gives 0.44. That supports a large change's direction, and not its size. The other quantities are unchecked. No measured shift was compared for P. No measured shift was compared for Pr.", "limits": "There is no silicon channel, gate metal or fixed charge, and the layer was put at the interface by hand. The potentials have no explicit long-range electrostatics. PET-MAD's energies favour large dipoles more than r²SCAN's do, so it probably exaggerates differences between layers. The slab's free faces can set its gap. The melt's height is fixed by an assumed volume for each oxide, which the added thickness mostly repeats.", "note": "This is one small glass. Its step scatters from glass to glass by 0.6 to 1.2 V, depending on the layer, so only the mean of many is a prediction. A state's shares are as our DFT code divides it among the atoms, and another division would give other shares.", "caution": "Some of these results are doubtful; see the notes after them.", "zero_of_the_shifts": "The blank only adds HfO₂ to HfO₂, which should shift nothing, yet its vacuum step lies 0.26 ± 0.05 V from that of the stack with no layer, for an unknown cause. So the zero of these shifts is unsure by about that much, and those from the blank were mostly more negative than the measured ones.", "threshold_shift_of_all_cells_V": {"mean": -0.484, "standard_error": 0.085, "cells": 127, "mean_from_the_stack_with_no_layer": -0.223}, "r2SCAN": {"vacuum_step_hafnia_less_silica_eV": -2.099, "slab_gap_eV": 3.605, "highest_filled_state_shares": {"O": 0.95, "Si": 0.04, "Hf": 0.0, "Pr": 0.01, "P": 0.0}, "lowest_empty_state_shares": {"O": 0.39, "Si": 0.0, "Hf": 0.61, "Pr": 0.0, "P": 0.0}, "threshold_shift_V": 0.171, "largest_force_left_eV_per_angstrom": 0.064, "dopants": {"P": {"effective_coordination_number": 3.91, "oxygen_bond_angstrom": 1.54, "share_of_its_oxygens_on_Si": 0.0, "share_of_its_oxygens_on_Hf": 0.5}, "Pr": {"effective_coordination_number": 5.48, "oxygen_bond_angstrom": 2.416, "share_of_its_oxygens_on_Si": 0.33, "share_of_its_oxygens_on_Hf": 0.52}}, "Si_O_Si_bridges": 44, "oxygens_on_one_Si": 8, "O_O_bonds": 0}, "structure_from_the_learned_potentials": {"cell_angstrom": [10.5, 10.5, 30.0], "elements": "O O O O Si O O Si Si Si O O Si O O O O Si Si O O O O O Si Si O Si O O O O O Si Si Si O Si Si Si Si O O O O O O Si O O O O O O O O O O Si Si Si O O Si O O Si O O O Si O O O O O Hf O O Hf O O O O Hf O O O O O O O Hf O Hf O Hf O O Hf O O Hf Hf Hf Hf O Hf Hf O O Hf O O Hf O O O O O O Hf Hf O Hf O O O O O Hf Hf Hf O O Hf O Hf O O Hf O O O Pr O O Pr O O O Pr O O O O O Pr O O Pr O P P Pr O", "tags": "1011010000011000100100010110010101111111100011011001010111101110100100012111122221221221111122111222111211122112121221212111211212122222122112221111111111111111111111", "positions_angstrom": [[1.881, 5.946, 10.862], [8.428, 9.501, 7.595], [1.321, 2.473, 9.692], [10.368, 3.792, 12.233], [6.46, 1.243, 6.118], [8.901, 5.807, 12.586], [7.334, 5.438, 5.836], [0.918, 10.482, 6.633], [5.293, 10.36, 8.363], [8.407, 6.592, 6.294], [3.147, 2.494, 6.202], [7.48, 6.879, 14.456], [7.182, 8.256, 11.46], [2.041, 4.934, 6.172], [6.105, 4.55, 8.085], [6.341, 0.931, 7.711], [5.0, 10.465, 9.963], [0.314, 2.493, 8.445], [7.405, 8.448, 8.29], [1.58, 10.408, 10.271], [0.814, 1.424, 7.355], [8.409, 8.034, 5.463], [5.873, 8.886, 7.902], [4.68, 5.409, 10.105], [0.693, 5.272, 7.04], [4.676, 9.492, 11.219], [6.49, 2.867, 12.635], [3.574, 0.929, 6.247], [9.287, 2.164, 8.838], [5.546, 2.99, 10.097], [3.861, 0.274, 7.722], [3.631, 9.837, 12.398], [2.281, 0.068, 5.735], [0.529, 9.484, 9.421], [2.263, 6.46, 12.354], [9.331, 4.713, 11.468], [6.399, 6.816, 11.616], [0.722, 6.408, 9.811], [9.095, 1.15, 10.136], [8.775, 7.094, 13.504], [2.416, 9.171, 13.327], [7.872, 6.982, 7.786], [10.147, 10.115, 5.684], [5.003, 0.852, 5.449], [6.102, 9.334, 12.03], [0.417, 7.985, 9.973], [0.218, 3.897, 7.704], [6.876, 2.822, 11.069], [2.232, 1.909, 12.084], [9.927, 5.966, 6.268], [1.153, 6.205, 8.267], [4.354, 8.036, 10.534], [7.592, 0.254, 5.458], [9.987, 7.451, 14.509], [3.555, 4.084, 8.212], [8.461, 8.369, 12.473], [1.691, 5.624, 13.591], [7.591, 1.382, 10.678], [1.287, 1.4, 10.935], [6.264, 4.364, 6.454], [4.85, 6.599, 11.131], [9.568, 10.176, 9.652], [9.915, 5.536, 10.18], [4.898, 4.13, 9.126], [10.171, 1.342, 11.366], [6.743, 2.852, 6.004], [3.355, 4.049, 6.587], [1.772, 7.996, 12.396], [0.94, 9.397, 7.837], [4.732, 4.597, 5.898], [8.635, 9.6, 5.986], [7.516, 8.479, 9.909], [4.554, 9.539, 22.736], [7.723, 8.876, 16.311], [0.708, 0.935, 20.641], [1.294, 10.204, 13.776], [9.822, 2.761, 16.738], [7.323, 0.792, 24.496], [2.025, 9.537, 22.53], [0.783, 2.539, 24.118], [7.322, 7.795, 24.507], [10.494, 1.888, 15.144], [7.322, 4.288, 24.502], [4.879, 4.293, 24.544], [6.835, 2.494, 14.537], [4.879, 7.787, 24.547], [4.558, 2.541, 22.731], [8.085, 7.846, 20.774], [8.554, 0.734, 20.861], [8.415, 4.343, 20.95], [6.124, 3.968, 19.897], [9.083, 0.421, 16.922], [6.028, 2.54, 24.125], [9.801, 9.538, 22.739], [4.334, 4.506, 19.16], [5.504, 9.068, 19.49], [7.487, 2.591, 20.357], [4.881, 0.792, 24.547], [7.274, 6.048, 22.547], [6.026, 9.539, 24.128], [10.479, 4.574, 16.27], [4.565, 7.528, 16.963], [9.864, 0.794, 19.158], [0.777, 6.04, 24.121], [1.864, 2.586, 20.306], [1.896, 9.631, 20.407], [3.203, 0.692, 20.796], [3.44, 7.789, 23.016], [6.022, 6.04, 24.128], [0.245, 9.478, 19.113], [5.422, 5.184, 15.024], [8.687, 7.791, 23.029], [3.257, 4.325, 20.927], [7.272, 9.541, 22.543], [7.191, 5.881, 20.378], [4.556, 6.041, 22.728], [10.135, 4.293, 24.549], [0.75, 4.203, 20.248], [2.076, 7.792, 24.494], [6.111, 1.054, 20.214], [9.803, 6.043, 22.735], [1.726, 5.884, 20.489], [7.012, 9.738, 20.499], [3.331, 2.739, 18.904], [3.442, 4.29, 23.013], [3.0, 7.826, 20.825], [7.61, 0.784, 14.399], [2.029, 2.542, 22.53], [8.115, 6.275, 18.666], [2.076, 4.286, 24.487], [4.114, 7.741, 18.859], [3.444, 0.79, 23.013], [8.69, 4.292, 23.028], [10.136, 0.791, 24.547], [9.805, 2.543, 22.735], [0.781, 9.537, 24.12], [10.268, 7.186, 17.293], [8.693, 0.791, 23.025], [2.076, 0.787, 24.484], [4.986, 4.301, 17.277], [9.549, 7.804, 19.003], [2.026, 6.046, 22.534], [10.134, 7.788, 24.551], [7.278, 2.545, 22.541], [4.489, 0.729, 18.6], [2.854, 5.983, 18.773], [6.506, 0.424, 17.243], [8.432, 5.864, 16.361], [5.325, 6.324, 19.756], [2.949, 9.436, 18.685], [0.615, 2.063, 18.262], [9.64, 10.234, 14.458], [4.962, 2.728, 15.351], [8.543, 2.375, 18.687], [3.931, 6.371, 12.468], [0.306, 7.211, 20.341], [3.04, 8.338, 14.602], [1.479, 6.519, 15.781], [8.154, 9.621, 18.705], [3.055, 4.393, 15.621], [1.402, 3.186, 13.725], [8.037, 3.444, 15.837], [7.764, 10.101, 17.186], [4.555, 4.181, 15.795], [5.273, 7.609, 14.875], [7.997, 3.98, 10.862]]}, "structure_after_r2SCAN": {"cell_angstrom": [10.5, 10.5, 30.0], "elements": "O O O O Si O O Si Si Si O O Si O O O O Si Si O O O O O Si Si O Si O O O O O Si Si Si O Si Si Si Si O O O O O O Si O O O O O O O O O O Si Si Si O O Si O O Si O O O Si O O O O O Hf O O Hf O O O O Hf O O O O O O O Hf O Hf O Hf O O Hf O O Hf Hf Hf Hf O Hf Hf O O Hf O O Hf O O O O O O Hf Hf O Hf O O O O O Hf Hf Hf O O Hf O Hf O O Hf O O O Pr O O Pr O O O Pr O O O O O Pr O O Pr O P P Pr O", "tags": "1011010000011000100100010110010101111111100011011001010111101110100100012111122221221221111122111222111211122112121221212111211212122222122112221111111111111111111111", "positions_angstrom": [[1.788, 5.906, 10.858], [8.428, 9.501, 7.595], [1.316, 2.459, 9.693], [10.144, 3.838, 12.229], [6.46, 1.243, 6.118], [8.828, 6.001, 12.298], [7.334, 5.438, 5.836], [0.918, 10.482, 6.633], [5.293, 10.36, 8.363], [8.407, 6.592, 6.294], [3.147, 2.494, 6.202], [7.335, 6.703, 14.307], [7.084, 8.322, 11.455], [2.041, 4.934, 6.172], [6.105, 4.55, 8.085], [6.341, 0.931, 7.711], [4.971, 10.494, 9.949], [0.314, 2.493, 8.445], [7.405, 8.448, 8.29], [1.552, 10.385, 10.274], [0.814, 1.424, 7.355], [8.409, 8.034, 5.463], [5.873, 8.886, 7.902], [4.668, 5.406, 10.102], [0.693, 5.272, 7.04], [4.569, 9.517, 11.171], [6.383, 2.878, 12.556], [3.574, 0.929, 6.247], [9.287, 2.164, 8.838], [5.484, 2.941, 10.051], [3.861, 0.274, 7.722], [3.498, 9.833, 12.319], [2.281, 0.068, 5.735], [0.497, 9.472, 9.414], [2.157, 6.462, 12.33], [9.206, 4.749, 11.343], [6.292, 6.885, 11.628], [0.658, 6.391, 9.781], [9.084, 1.155, 10.13], [8.641, 7.094, 13.418], [2.301, 9.161, 13.26], [7.872, 6.982, 7.786], [10.147, 10.115, 5.684], [5.003, 0.852, 5.449], [5.976, 9.368, 12.009], [0.34, 7.965, 9.949], [0.218, 3.897, 7.704], [6.818, 2.81, 11.009], [2.192, 1.913, 12.094], [9.927, 5.966, 6.268], [1.153, 6.205, 8.267], [4.277, 8.063, 10.451], [7.592, 0.254, 5.458], [9.814, 7.383, 14.486], [3.555, 4.084, 8.212], [8.311, 8.476, 12.538], [1.693, 5.608, 13.598], [7.577, 1.385, 10.666], [1.276, 1.384, 10.933], [6.264, 4.364, 6.454], [4.776, 6.644, 11.064], [9.544, 10.175, 9.657], [9.868, 5.461, 10.035], [4.898, 4.13, 9.126], [10.158, 1.346, 11.362], [6.743, 2.852, 6.004], [3.355, 4.049, 6.587], [1.64, 7.981, 12.337], [0.94, 9.397, 7.837], [4.732, 4.597, 5.898], [8.635, 9.6, 5.986], [7.49, 8.492, 9.918], [4.242, 9.476, 22.396], [7.653, 8.827, 16.041], [0.425, 0.843, 20.392], [1.187, 10.187, 13.715], [9.657, 2.738, 16.522], [7.011, 0.729, 24.156], [1.713, 9.474, 22.19], [0.471, 2.476, 23.778], [7.01, 7.732, 24.167], [10.35, 1.823, 14.988], [7.01, 4.224, 24.162], [4.567, 4.23, 24.204], [6.67, 2.469, 14.44], [4.567, 7.724, 24.207], [4.246, 2.478, 22.391], [7.828, 7.786, 20.485], [8.246, 0.671, 20.552], [8.134, 4.286, 20.617], [5.832, 3.928, 19.638], [8.886, 0.4, 16.712], [5.716, 2.476, 23.784], [9.489, 9.475, 22.399], [4.062, 4.442, 18.859], [5.261, 8.99, 19.057], [7.188, 2.54, 20.032], [4.569, 0.728, 24.207], [6.962, 5.984, 22.206], [5.714, 9.476, 23.788], [10.456, 4.481, 16.07], [4.048, 7.147, 16.632], [9.592, 0.744, 18.914], [0.466, 5.976, 23.78], [1.569, 2.503, 19.932], [1.616, 9.534, 20.06], [2.919, 0.61, 20.436], [3.128, 7.726, 22.675], [5.71, 5.977, 23.788], [0.007, 9.465, 18.732], [5.105, 4.836, 14.658], [8.375, 7.728, 22.689], [2.942, 4.285, 20.593], [6.96, 9.478, 22.202], [6.925, 5.827, 20.037], [4.245, 5.978, 22.388], [9.823, 4.23, 24.209], [0.45, 4.157, 19.937], [1.764, 7.729, 24.154], [5.828, 0.986, 19.844], [9.491, 5.98, 22.394], [1.41, 5.824, 20.155], [6.703, 9.681, 20.156], [3.109, 2.661, 18.589], [3.131, 4.227, 22.672], [2.785, 7.757, 20.48], [7.516, 0.823, 14.259], [1.717, 2.479, 22.19], [7.899, 6.275, 18.368], [1.764, 4.223, 24.147], [3.839, 7.653, 18.534], [3.133, 0.726, 22.673], [8.379, 4.228, 22.687], [9.824, 0.728, 24.207], [9.493, 2.48, 22.395], [0.469, 9.474, 23.78], [10.275, 7.03, 17.257], [8.381, 0.727, 22.684], [1.764, 0.724, 24.144], [4.865, 4.236, 17.037], [9.348, 7.783, 18.786], [1.715, 5.983, 22.194], [9.822, 7.724, 24.211], [6.966, 2.482, 22.201], [4.216, 0.635, 18.226], [2.532, 5.894, 18.438], [6.294, 0.325, 16.95], [8.504, 5.846, 16.143], [5.059, 6.267, 19.424], [2.683, 9.348, 18.33], [0.416, 2.024, 18.096], [9.502, 10.16, 14.317], [4.77, 2.449, 15.319], [8.318, 2.346, 18.42], [3.846, 6.43, 12.408], [0.13, 7.347, 20.182], [2.96, 8.314, 14.49], [1.599, 6.397, 15.85], [7.918, 9.56, 18.44], [2.828, 4.098, 15.556], [1.225, 3.195, 13.666], [7.91, 3.484, 15.674], [7.58, 10.05, 16.913], [4.339, 3.922, 15.62], [5.037, 7.203, 14.547], [7.864, 4.023, 10.767]]}, "notes_on_the_results": {"known_limit": "Where our DFT code holds a lanthanide's 4f shell in the core, it uses pslibrary's PAW files with an added f projector. That projector was set by agreement with VASP, so a repeat in VASP isn't wholly independent. "}, "run_times": ["melt and quench of 2 cells with the learned potential PET-MAD, 64 runs (166 atoms): 2,110 to 5,185 s each on 4 vCPUs (AMD EPYC, Intel Xeon).", "r²SCAN relaxation in our DFT code, 127 runs (166 atoms): 153 to 1,042 s each on 16 vCPUs (AMD EPYC, Intel Xeon).", "HSE06 single point in our DFT code, 4 runs (166 atoms): 473 to 722 s each on 16 vCPUs (AMD EPYC)."]}